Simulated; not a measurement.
{"material": "amorphous Ga₆₇In₁₈Zn₉Al₆ oxide", "nominal_atomic_percent": {"Al": 2.44, "Ga": 27.29, "In": 7.33, "O": 59.27, "Zn": 3.67}, "how_its_cells_were_made": "The learned potential PET-MAD-S 1.6 cooled 6 melts of about 101 atoms (starting temperature 2900 to 3300 K) at 64 to 73 K/ps, with its pressure corrected to DFT's, to 45% of their starting temperature, and then to 300 K in a few ps. VASP, in r²SCAN+rVV10 without spin, then relaxed each glass's atoms and volume at 0 K. Springs kept the hot anions from pairing. So fast a quench leaves more disorder than a real glass has, and the composition may really crystallise or unmix.", "cell": "Number 2 of 6. One cell's values scatter about the glass's.", "atoms_in_the_cell": {"Al": 3, "Ga": 27, "In": 8, "O": 60, "Zn": 3}, "structure": {"method": "A learned potential's quench, last relaxed in r²SCAN+rVV10 by our DFT code.", "cubic_cell_side_angstrom": 10.731, "positions_angstrom": {"Al": [[3.9, 8.83, 9.69], [4.1, 6.47, 5.13], [3.96, 9.24, 6.59]], "Ga": [[1.35, 0.2, 5.81], [1.36, 7.59, 5.44], [4.56, 8.71, 1.89], [8.38, 0.09, 7.89], [2.88, 2.21, 8.12], [4.24, 3.67, 2.05], [5.84, 3.1, 9.62], [7.8, 5.13, 7.88], [9.36, 2.87, 9.16], [0.21, 6.4, 0.23], [10.57, 3.73, 4.11], [9.3, 9.46, 1.04], [6.99, 7.31, 10.41], [1.32, 7.47, 8.45], [10.03, 1.83, 1.33], [1.74, 9.21, 1.15], [7.47, 4.68, 4.66], [9.3, 7.96, 8.78], [6.57, 7.37, 5.57], [6.08, 6.06, 2.36], [5.13, 3.86, 6.6], [2.71, 3.64, 5.3], [1.7, 3.47, 10.48], [6.58, 1.99, 2.17], [9.34, 9.12, 5.58], [5.59, 0.45, 7.68], [6.47, 10.69, 10.68]], "In": [[8.09, 4.37, 1.06], [4.48, 0.72, 4.24], [9.61, 6.89, 3.01], [2.26, 5.82, 2.58], [7.06, 9.59, 3.15], [3.99, 5.93, 10.42], [3.63, 1.02, 0.59], [0.83, 0.13, 9.26]], "O": [[9.47, 5.89, 1.1], [0.23, 8.96, 8.55], [7.55, 5.89, 6.13], [6.15, 3.84, 2.31], [2.59, 2.89, 1.33], [6.23, 3.44, 5.21], [1.75, 5.37, 0.46], [4.4, 3.93, 10.44], [3.74, 2.61, 6.45], [10.47, 0.14, 0.65], [5.22, 7.61, 10.01], [7.84, 6.71, 8.78], [7.65, 10.52, 1.29], [2.25, 1.64, 9.87], [4.78, 1.84, 8.61], [8.47, 8.52, 10.39], [7.27, 1.11, 6.86], [4.78, 9.91, 0.35], [4.93, 9.58, 3.43], [3.11, 4.08, 3.58], [4.81, 7.74, 6.2], [7.85, 5.69, 3.17], [10.53, 3.04, 10.65], [3.81, 5.08, 6.1], [6.12, 4.3, 8.07], [2.35, 9.68, 10.2], [6.66, 5.74, 0.54], [9.41, 4.17, 7.85], [1.71, 0.88, 7.46], [0.26, 8.1, 1.11], [10.59, 6.52, 9.19], [8.86, 3.46, 4.73], [2.41, 1.17, 4.63], [4.88, 10.63, 6.05], [8.69, 9.07, 7.36], [9.65, 1.09, 8.75], [2.94, 7.32, 9.21], [7.58, 8.74, 5.01], [2.41, 10.68, 2.01], [4.25, 5.61, 1.82], [5.87, 1.69, 0.32], [1.26, 6.5, 6.9], [6.85, 10.48, 8.95], [6.25, 7.91, 1.87], [7.73, 3.4, 9.87], [9.02, 8.86, 2.75], [5.6, 6.37, 4.22], [0.93, 3.7, 5.62], [4.28, 9.71, 8.23], [2.25, 9.18, 6.03], [2.99, 7.86, 1.55], [0.13, 2.37, 2.88], [0.32, 5.39, 3.37], [4.58, 1.78, 2.49], [10.29, 10.67, 5.52], [1.89, 3.82, 8.6], [10.37, 7.75, 4.89], [8.37, 2.45, 1.75], [6.8, 0.94, 3.74], [2.66, 6.99, 4.3]], "Zn": [[7.66, 1.94, 5.19], [1.87, 1.64, 2.83], [0.58, 4.66, 7.35]]}}, "density": {"method": "The volume that VASP's r²SCAN+rVV10 gave after the learned potential's quench.", "known_error": "It was 4% from the measured density (root mean square) in 45 oxide glasses and dense films.", "g_per_cm3": 5.43}, "thermal_conductivity": {"method": "Calculated by the harmonic theory of Allen and Feldman, in r²SCAN+rVV10 without spin, by our plane-wave PAW DFT code. That relaxed the cell's atoms again at its volume, to 0.003 eV/Å, and found its force constants by perturbation theory, at 500 eV and Γ. They were interpolated to 4×4×4 wavevectors, with the long-ranged forces of the Born charges. A mode's diffusivity sums its couplings to the others by the heat flux, and we gave that sum's delta function a Gaussian's standard deviation of 1.1 meV, which is four spacings of the lower half of the modes. The modes have Bose–Einstein statistics, and the structure is frozen at every temperature. Anharmonicity, the long free paths of sound waves, any electrons' heat and a film's interfaces are left out.", "known_error": "It usually reads low, and it failed its check on films. For about 55 bulk oxide glasses at room temperature, it gave a median 0.8 of the measured value, and 0.65 to 1.1 for eight in ten. About a quarter of those were measured as diffusivities, which we multiplied by our own heat capacities. For 19 oxide and nitride films the median was 0.8 too, but that range was 0.5 to 1.6, and it predicted the changes between one laboratory's films no better than assuming none. In–Zn and In–Ga–Zn oxides read 0.45 to 0.75, and no oxide of Hf or Zr could be checked. Other temperatures are nearly unchecked, and the cold values can be much lower still, as Si₃N₄'s was at 100 K.", "at_300_k_w_per_m_k": 0.825, "along_x_y_and_z_at_300_k_w_per_m_k": [0.929, 0.748, 0.796], "by_temperature_w_per_m_k": {"100 K": 0.457, "150 K": 0.608, "200 K": 0.708, "250 K": 0.777, "300 K": 0.825, "400 K": 0.884, "500 K": 0.917, "600 K": 0.937}}, "dielectric_response": {"method": "Perturbation theory in r²SCAN+rVV10 by our DFT code, on a shifted 2×2×2 mesh, with the ions' part from the harmonic modes at Γ. One soft mode can dominate that part in a cell.", "known_error": "These weren't themselves checked against measurements. In 356 oxide cells both constants were a median 2% above those of a method in VASP, whose static constant erred by about 25% against measured oxides. That one was 1.6 to 1.8 times too high for five of nine films with much La or Zr, and only 0.4 to 0.6 of the four highest measured constants, those of Nb₂O₅, SrTa₂O₆, LaLuO₃ and a bismuth borate.", "electronic_dielectric_constant": 3.67, "static_dielectric_constant": 12.1, "mean_born_charges_e": {"Al": 2.78, "Ga": 2.91, "In": 3.25, "O": -1.99, "Zn": 2.21}}, "run_times": ["r²SCAN+rVV10 relaxation, perturbation theory with a field and Allen–Feldman sums in our DFT code (101 atoms): 512 s on 16 vCPUs (AMD EPYC)."]}